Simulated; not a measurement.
{"formula": "Ag2Zn3Al3", "space_group": "R32", "property": "relaxed structure and formation energy", "method": {"name": "r²SCAN", "program": "dft", "known_error": "On alloys and other crystals with few anions or none in our tests, it missed measured formation enthalpies by 0.05 eV per atom and volumes by 1.5% on average. Its competing phases and elements may have used any of our builds. Put on one zero, their energies agreed within 0.13 meV per atom in nine of ten, but about one magnetic run in fifty ended in another state."}, "notes": ["A learned potential took the relaxation's first steps, and DFT finished it. No distortion of lower symmetry was looked for, except any that an order of spins or orbitals brings, so the crystal may be unstable against one.", "The hull is built from a list of measured and predicted phases of these elements, in the same method. Most of those were relaxed by a learned potential and then loosely by DFT, which in a few left the potential's cell as it was.", "In our tests the cohesive energies of 22 transition metals missed by 0.4 eV per atom on average, and a compound carries its elements' errors in proportion.", "The states at the Fermi level are averaged over about 0.1 eV.", "The formation energy is relative to fcc Ag, hcp Zn and fcc Al.", "Our list of phases has no other structure of this formula, so none was compared."], "structure": {"cell": {"a": 7.096, "c": 8.695}, "sites": [["Ag", "6c", 0, 0, 0.2521], ["Zn", "9d", 0.2484, 0, 0], ["Al", "9e", 0.7474, 0, 0.5]], "relaxed_in": "r²SCAN", "before_relaxation": {"source": "a calculated one from the Alexandria database", "space_group": "R32", "cell": {"a": 7.184, "c": 8.811}, "sites": [["Ag", "6c", 0, 0, 0.254], ["Zn", "9d", 0.247, 0, 0], ["Al", "9e", 0.7473, 0, 0.5]]}}, "values": {"formation_energy_eV_per_atom": 0.014, "energy_above_hull_meV_per_atom": 46, "cohesive_energy_eV_per_atom": 2.6, "band_gap_eV": 0.0, "states_at_fermi_level_per_eV_per_atom": 0.19, "unenhanced_sommerfeld_coefficient_mJ_per_K2_per_mol_of_atoms": 0.44, "density_g_per_cm3": 6.47, "volume_Å3_per_atom": 15.8, "magnetic_order": "none", "dimensions_of_bonding": 3, "is_polar": false, "nearest_neighbours_Å": {"Zn–Al": 2.51, "Ag–Al": 2.8}, "neighbours": {"Ag": "6 Al at 2.80 Å and 6 Zn at 2.81 Å [icosahedron]", "Zn": "6 Al (2 at 2.51, 2 at 3.05 and 2 at 3.09 Å), 4 Ag at 2.81 Å and 4 Zn (2 at 3.05 and 2 at 3.08 Å)", "Al": "6 Zn (2 at 2.51, 2 at 3.05 and 2 at 3.09 Å), 4 Ag at 2.80 Å and 4 Al (2 at 3.06 and 2 at 3.10 Å)"}, "lowest_mixture_of_other_formulas": [{"formula": "AgZn2", "space_group": "Fd-3m", "share_of_atoms": 0.562, "formation_energy_eV_per_atom": -0.048, "structure_is_by_analogy": true}, {"formula": "Al", "share_of_atoms": 0.312}, {"formula": "AgAl", "space_group": "Pmmn", "share_of_atoms": 0.125, "formation_energy_eV_per_atom": -0.043, "structure_is_from": "Alexandria"}], "energy_above_that_mixture_meV_per_atom": 46}, "notes_on_the_results": {"notes": ["No lower state came from starting with parallel spins."]}, "run_times": {"relaxation_and_ground_state": ["The learned potential PET-MAD, first guess at the structure, which DFT may not use (8 atoms): 10 s on 4 vCPUs (AMD EPYC).", "r²SCAN single point, 5 runs (8 atoms): from 8 s (256 k-points, light settings) to 17 s (686 k-points) on 4 vCPUs (AMD EPYC), summing to 63 s.", "r²SCAN relaxation (8 atoms, 500 k-points, 5 steps): 12 s on 16 vCPUs (AMD EPYC).", "r²SCAN single point with band energies (8 atoms, 500 k-points, bands at 213 k-points): 12 s on 16 vCPUs (AMD EPYC).", "Together these used 11 vCPU-minutes."]}}